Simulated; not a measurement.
{"formula": "Cu2MnTiS4", "space_group": "I-42m", "property": "magnetic ordering temperature, exchange couplings and magnons", "method": {"name": "r²SCAN fit to collinear orders' energies, with a classical Monte Carlo", "program": "The DFT code and UppASD 6.0.2", "known_error": "On insulators in our tests, it came within a quarter of the measured ordering temperature for 8 of 17, and was mostly too high."}, "notes": ["The couplings are from the energies of collinear orders, with the relaxed crystal held. 12 runs were made, in cells of up to 32 atoms. The k-meshes have 16 to 36 points.", "The Curie–Weiss temperature is much rougher than an ordering temperature, and can have the wrong sign where couplings compete.", "A coupling's neighbours are the number of such pairs that an atom of its first site has, on average.", "With the same couplings, quantum spins S would have mean-field and Curie–Weiss temperatures (S + 1)/S times as large as these classical ones.", "For Cr, Mn, Fe and Ni, r²SCAN's couplings are about 1.2 to 2.2 times too strong (judging by Alaei et al., arXiv:2504.15764). Classical spins order too low, which partly hides that in the temperature.", "The remaining notes are on the crystal's structure and ground state.", "r²SCAN can choose the wrong magnetic order, or give one to a crystal that really has none."], "caution": "Some of these results are doubtful; see the notes after them.", "structure": {"cell": {"a": 5.406, "c": 10.54}, "sites": [["Cu", "4d", 0, 0.5, 0.25], ["Mn", "2a", 0, 0, 0], ["Ti", "2b", 0, 0, 0.5], ["S", "8i", 0.2414, 0.2414, 0.3708]], "relaxed_in": "r²SCAN", "starting_structure": "a calculated one from the Alexandria database"}, "values": {"neel_temperature_K": 4.2, "mean_field_temperature_K": 19, "curie_weiss_temperature_K": -46, "model_keeps_the_order": true, "magnon_bandwidth_meV": 2.2, "mean_spins_with_what_they_induce_μB": {"Mn": 5.0}, "chief_couplings": [{"pair": "Mn–Mn", "distance_Å": 5.41, "neighbours": 4, "spins": "opposed", "J_meV": -1.95}, {"pair": "Mn–Mn", "distance_Å": 6.51, "neighbours": 8, "spins": "half opposed", "J_meV": -0.13}, {"pair": "Mn–Mn", "distance_Å": 7.65, "neighbours": 4, "spins": "parallel", "J_meV": -0.73}]}, "ground_state": {"method": "r²SCAN", "program": "dft", "energy_above_hull_meV_per_atom": 36, "magnetic_order": "antiferromagnetic"}, "notes_on_the_results": {"notes": ["They are fitted to E = −Σ J e·e over pairs of unit vectors, so a positive J favours parallel spins. There are 3 couplings, out to 7.6 Å, which take in those of longer bonds. The fit misses the energies by 0.17 meV per spin, where those energies span 8.5 meV per spin. So large a misfit could hide weak couplings that matter, so the results are rough.", "All of one atom's couplings add up to: Mn +4.86 meV. In such a sum each counts as positive where it favours this order. In the model, parallel spins lie 8.3 meV per spin above this order, with the structure held.", "In the model this order is stable against every small turn, so no spiral, canting or other order lies lower.", "In one direction its order has next to no stiffness, since its layers or chains are hardly coupled or since couplings cancel, and a lone layer or chain of such spins never quite orders. So the Monte Carlo's figure is only an estimate: the temperature at which the order spreads across the finite sample that was simulated, or across one of its layers. Whether and where the real crystal orders would depend on its anisotropy and on quantum fluctuations, which are left out. Couplings that oppose this order cancel 42% of those that favour it. The Monte Carlo's figure is sensitive to errors in that share.", "The magnons are from linear spin-wave theory without anisotropy, and long waves travel at 1.1 km/s in the fastest direction. The long waves' speed in the slowest direction couldn't be settled. But the long waves depend too much on distant couplings for that to be given as a value.", "The remaining notes are on the crystal's structure and ground state.", "Without a U, the gap in r²SCAN of a compound with moments on an open d shell can be several times too narrow."]}, "run_times": {"this_property": ["r²SCAN single point, 6 runs (16 atoms, spin-polarised): from 20 s (36 k-points) to 26 s (30 k-points) on 4 vCPUs (AMD EPYC), summing to 2.3 min.", "r²SCAN single point, 6 runs (32 atoms, spin-polarised): from 17 s (3×3×3 k-mesh) to 32 s (25 k-points) on 16 vCPUs (AMD EPYC), summing to 2.2 min.", "UppASD, classical Heisenberg Monte Carlo temperature scan with the model's ground state and spin waves (2 spins and 16 couplings per cell, supercells of some thousands of spins): 20 s on 16 vCPUs (Intel Xeon).", "Together these used 51 vCPU-minutes."]}}